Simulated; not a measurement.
{"formula": "Ca6N3HBr2", "space_group": "P-3m1", "property": "band gap under pressure", "method": {"name": "r²SCAN, from cells of slightly less and more volume with the shape and atoms relaxed, at 0 K", "program": "dft", "known_error": "In our tests of r²SCAN on nine mostly stiff crystals without moments, the gap's dE/d ln V was on average 1.0 eV from the measured one and its dE/dP 7 meV per GPa, though a soft crystal's error per GPa can be many times that."}, "notes": ["The remaining notes are on the crystal's structure and ground state.", "The gap in r²SCAN is typically 20 to 30% too narrow, by our tests."], "caution": "Some of these results are doubtful; see the notes after them.", "structure": {"cell": {"a": 3.659, "c": 19.532}, "sites": [["Ca", "2c", 0, 0, 0.2908], ["Ca", "2d", "1/3", "2/3", 0.0625], ["Ca", "2d", "1/3", "2/3", 0.5843], ["N", "1a", 0, 0, 0], ["N", "2d", "1/3", "2/3", 0.3531], ["H", "1b", 0, 0, 0.5], ["Br", "2d", "1/3", "2/3", 0.8234]], "relaxed_in": "r²SCAN", "starting_structure": "a calculated one, made by putting other elements into a structure from the Materials Project or the Crystallography Open Database and relaxing it with the learned potential PET-OMat"}, "values": {"gap_slope_with_pressure_meV_per_GPa": -8.6, "gap_slope_with_log_volume_eV": 0.5, "least_direct_gap_slope_with_log_volume_eV": 0.5, "hydrostatic_bulk_modulus_GPa": 57.5}, "ground_state": {"method": "r²SCAN", "program": "dft", "energy_above_hull_meV_per_atom": 6, "band_gap_eV": 2.67, "magnetic_order": "none"}, "notes_on_the_results": {"notes": ["With 2% less and more volume (steps of 0.02 in ln V), and the shape and atoms relaxed, the pressure changes by +1.20 and −1.10 GPa, which is a bulk modulus of 57.5 GPa. Each 1% of volume changes a by 0.27% and c by 0.46%.", "The r²SCAN gap changes by −9 meV when squeezed and by +11 meV when stretched, so dE/d ln V is 0.50 eV and dE/dP is −8.6 meV per GPa.", "The gap stays direct, so the least direct gap has nearly the same slope.", "A slope of under 1 eV in the volume is within the method's error, so even its sign is unsure."]}, "run_times": {"this_property": ["r²SCAN relaxation in a fixed cell, 5 runs (12 atoms, 200 k-points): from 4 s (1 step) to 13 s (4 steps) on 16 vCPUs, summing to 39 s.", "r²SCAN single point with band energies, 3 runs (12 atoms, bands at 26 k-points): from 11 s (36 k-points) to 15 s (98 k-points) on 4 vCPUs (Intel Xeon), summing to 41 s.", "Together these used 13 vCPU-minutes."]}}